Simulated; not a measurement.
{"film": "silicon-rich hydrogenated amorphous silicon nitride (SiN:H) with 13% H", "guest": "Rh", "charge": "+1", "method": "Plane-wave PAW DFT in our DFT code, at Γ, in fixed periodic cells with one added atom of the guest. Many starts were proposed by a learned potential, and r²SCAN found every structure here, with a cutoff of 330 eV, coarse grids and a held total spin. Energies are single points at those structures, with a free spin and the program's search for lower electronic states, in r²SCAN, r²SCAN+rVV10 and PBEsol at 570 eV, and in HSE06 and DD-PBE0 at 510 eV. (The cutoffs are smooth, and the program's warnings quote their upper ends, 10% higher.) Another method may prefer another site, spin or path than r²SCAN's. DD-PBE0 is PBE0 with 1/ε∞ of exact exchange, here 0.25. A full shell with a wide gap was tested for a magnetic state only in r²SCAN. There is no spin–orbit coupling, and no thermal or zero-point term. A cell's highest filled and lowest empty Kohn–Sham levels are given where they lie at the guest, shifted for its images, which can put them outside the gap.", "cells": "The film is modelled by 5 periodic cells, with no surface, which were chosen from 12 for a low energy and a wide gap. Each was built from chosen groups, with no dangling bond, by Wooten, Winer and Weaire's bond switching on our own rough springs, at a chosen 2.6 g/cm³, so its chemistry is assumed, and a deposited film has more defects. The learned potential PET-MAD-S 1.6 then relaxed each, with or without a brief anneal, and kept whichever of 50 or more local disturbances lowered it, and r²SCAN+rVV10 relaxed it to zero stress. This record uses 2 of them.", "check_against_measurements": "This film and charge haven't been checked. In the method's main check, which it missed, singly charged ions' barriers in SiO₂ and As₂Se₃ were about a quarter too low. Six looser comparisons were from 56% too low to 31% too high, and four disputed or doubtful measurements were missed by factors of 2 to 9.", "known_errors": "Cells' barriers scatter by a median 21% of their mean. A missed chain leaves a barrier too high, and a missed site too low. Searched twice as hard from another seed, 11 barriers under 2.8 eV moved by a mean of 7% (37% at worst). Higher ones are usually too high: 11 moved by a mean of 12% (39% at worst), mostly downwards. The RPA, at r²SCAN's structures, differed from 113 full shells' barriers by a mean of 4%, and VASP's r²SCAN from 14 barriers by 1%. In cells four times as large, 9 barriers at charge +1 moved by a mean of 1.4%, and 3 other saddles weren't found again. Real films have rarer and deeper traps, and other defects, than a few small cells do.", "film_alone": {"atoms_in_a_cell": {"Si": 52, "N": 56, "H": 16}, "density_g_per_cm3": 2.63, "r²SCAN_permittivity_at_Γ_as_a_median_of_three_cells": {"static": 7.06, "optical": 4.07}, "gap_at_Γ_eV": {"r²SCAN": 2.62, "r²SCAN+rVV10": 2.59, "PBEsol": 2.21, "HSE06": 3.29, "DD-PBE0": 4.03}, "flaws_summed_over_these_cells": {"Si with 3 bonds": 2}}, "definitions": "A cell's barrier is the highest top on the lowest chain of hops found that takes the guest from its lowest site to a site at least 10 Å away, and counts from the lowest site. The search, in r²SCAN, pulled the guest from the low sites in many directions, ran elastic bands between some of them, converged the saddles that mattered, and relaxed to both sides of each. The other methods were run only at the first site and r²SCAN's one or two highest tops, so they can miss their own highest. It's that atom's own barrier, with no field and no other defect. The charge is the whole cell's, and the barrier has no correction for its images. The film's strain energy is that of its atoms as they stand, with the guest taken away, over the untouched film. Its lasting change compares the last site with the first, each emptied and relaxed. Two of the film's atoms count as bonded up to 0.33 Å over their covalent radii's sum, unless both are Si, Ge, B or P and they share two or more N, O or C neighbours. A bond is listed as broken or made only if their distance also changes by over 0.5 Å, and a metal's contacts with metals, Si or Ge aren't listed.", "this_charge's_mean_energy_over_the_stablest_at_mid-gap_eV": {"HSE06": 0.96}, "methods_spread_percent_of_r²SCAN's": 10, "methods_agree_on_the_cells'_order": true, "by_cell": {"cell 1": {"search": "4 paths that a learned potential proposed, 392 pulls (92 of them drawing together atoms of the film that had lost a bond) and 18 bands met 131 sites and 36 converged saddles, in 15,022 force calls, of which the last 7,810 gained little or nothing.", "r²SCAN": {"first_site": {"film's_bonds_changed": {"broken": {"Si–H": 1}}, "neighbours_Å": "H 1.51, Si 2.24, Si 2.26, N 2.38, N 2.66", "cell's_moment_μB": 0, "lowest_empty_level": {"over_the_film's_valence_edge_eV": 1.45, "share_on_the_guest": 0.28}, "film's_strain_energy_eV": 4.29}, "highest_top": {"distance_from_the_lowest_site_Å": 6.5, "film's_bonds_changed_since_then": {"made": {"Si–H": 1}}, "neighbours_Å": "H 1.71, N 2.24, N 2.34, N 2.50, Si 2.59, Si 2.63, N 2.69, Si 2.84, Si 2.86", "cell's_moment_μB": 0.0, "guest's_Hirshfeld_moment_μB": 0.03, "highest_filled_level": {"over_the_film's_valence_edge_eV": -0.14, "share_on_the_guest": 0.36}, "lowest_empty_level": {"over_the_film's_valence_edge_eV": 0.65, "share_on_the_guest": 0.45}, "film's_strain_energy_eV": 1.88}, "hops": [{"top_eV": 2.12, "neighbours_at_the_top_Å": "H 1.54, Si 2.18, N 2.41", "next_site_eV": 1.14, "neighbours_there_Å": "H 1.53, H 1.62, Si 2.34, N 2.36, N 2.62, Si 2.65, N 2.67", "guest_moves_Å": 3.0, "film's_largest_move_Å": 2.5, "lesser_sites_passed": 1}, {"top_eV": 1.65, "neighbours_at_the_top_Å": "H 1.51, H 1.56, Si 2.31, N 2.47", "next_site_eV": 0.84, "neighbours_there_Å": "H 1.51, H 1.81, N 2.25, Si 2.28, N 2.59", "guest_moves_Å": 1.6, "film's_largest_move_Å": 1.7, "lesser_sites_passed": 2}, {"top_eV": 1.65, "neighbours_at_the_top_Å": "H 1.51, H 1.55, Si 2.31, N 2.48", "next_site_eV": 1.2, "neighbours_there_Å": "H 1.62, Si 2.12, N 2.17, Si 2.34, N 2.42", "guest_moves_Å": 1.7, "film's_largest_move_Å": 1.4, "lesser_sites_passed": 1}, {"top_eV": 2.45, "neighbours_at_the_top_Å": "H 1.52, Si 2.17, Si 2.23, N 2.54", "next_site_eV": 1.9, "neighbours_there_Å": "H 1.59, Si 2.14, N 2.21, Si 2.25, Si 2.40, N 2.42", "guest_moves_Å": 2.4, "film's_largest_move_Å": 1.6, "lesser_sites_passed": 2}, {"top_eV": 2.89, "neighbours_at_the_top_Å": "H 1.71, N 2.24, N 2.34, N 2.50, Si 2.59, Si 2.63, N 2.69, Si 2.84, Si 2.86", "next_site_eV": 1.37, "neighbours_there_Å": "N 2.17, N 2.20, Si 2.22, Si 2.23, Si 2.52, Si 3.03", "guest_moves_Å": 0.4, "film's_largest_move_Å": 1.5, "lesser_sites_passed": 3}, {"top_eV": 2.89, "neighbours_at_the_top_Å": "Si 2.10, N 2.12, Si 2.16, N 2.17, Si 2.39, Si 2.42, N 2.50", "next_site_eV": 1.25, "neighbours_there_Å": "Si 2.14, Si 2.19, Si 2.39, Si 2.47", "guest_moves_Å": 4.5, "film's_largest_move_Å": 1.7, "lesser_sites_passed": 5}], "film's_bonds_changed_at_the_end": {"made": {"Si–H": 1}}, "lasting_change_in_the_film_eV": -1.16}}, "cell 2": {"search": "12 paths that a learned potential proposed, 347 pulls (127 of them drawing together atoms of the film that had lost a bond) and 17 bands met 188 sites and 61 converged saddles, in 17,396 force calls, of which the last 8,020 gained little or nothing.", "r²SCAN": {"lowest_site": {"film's_bonds_changed": {"broken": {"Si–Si": 1, "Si–N": 1, "Si–H": 1}, "made": {"N–H": 1}}, "neighbours_Å": "H 1.74, Si 2.17, N 2.22, Si 2.33, Si 2.35, Si 2.35, Si 2.61", "cell's_moment_μB": 0, "lowest_empty_level": {"over_the_film's_valence_edge_eV": 1.76, "share_on_the_guest": 0.22}, "film's_strain_energy_eV": 3.83, "atoms_within_3.6_Å_of_the_guest_xyz": "H -1.37 0.16 -1.05; Si 1.31 -1.63 0.60; N 1.20 1.32 -1.32; Si -1.10 -1.42 1.48; Si -0.78 1.76 1.34; Si 1.75 1.52 0.37; H 0.51 2.08 -1.39; Si -2.28 -1.09 -0.55; Si 0.16 -2.12 -1.51; N 0.18 -2.62 1.45; N 0.81 2.59 1.36; H -1.66 2.55 0.43; Si 1.11 0.46 -2.91; N 0.56 -1.20 -2.93; N -1.60 -2.43 -1.44"}, "highest_top": {"distance_from_the_lowest_site_Å": 8.4, "film's_bonds_changed_since_then": {"made": {"Si–Si": 2}}, "neighbours_Å": "H 1.56, H 1.88, N 2.18, N 2.31, N 2.51", "cell's_moment_μB": 0, "highest_filled_level": {"over_the_film's_valence_edge_eV": -0.12, "share_on_the_guest": 0.37}, "lowest_empty_level": {"over_the_film's_valence_edge_eV": 1.16, "share_on_the_guest": 0.43}, "film's_strain_energy_eV": 1.79, "atoms_within_3.6_Å_of_the_guest_xyz": "H 1.53 -0.18 -0.20; H 0.08 -1.76 -0.67; N -2.12 0.42 0.27; Si 1.59 1.51 0.27; N 0.02 2.30 -0.16; Si 0.31 -1.07 -2.04; N 0.84 -1.79 1.54; N -1.34 -0.51 -2.31; N 1.57 1.16 1.96; Si -1.66 2.17 0.49; Si -2.61 -0.53 -1.18; Si 1.43 -0.49 2.56; Si -2.42 -0.47 1.79; Si -0.93 -2.33 1.85; N 2.11 -0.67 -2.22; Si 2.12 -2.71 0.59; N 3.13 1.58 -0.53"}, "hops": [{"top_eV": 2.19, "neighbours_at_the_top_Å": "Si 2.16, Si 2.34, Si 2.37, Si 2.45, Si 2.65, N 2.72", "next_site_eV": 0.13, "neighbours_there_Å": "H 2.02, Si 2.27, Si 2.33, Si 2.35, Si 2.42", "guest_moves_Å": 2.3, "film's_largest_move_Å": 1.0, "lesser_sites_passed": 1}, {"top_eV": 1.83, "neighbours_at_the_top_Å": "H 1.62, H 2.11, Si 2.24, Si 2.65, Si 2.96", "next_site_eV": 1.26, "neighbours_there_Å": "H 1.53, H 1.99, Si 2.23, Si 2.27, H 2.30, N 2.63, Si 2.91", "guest_moves_Å": 1.3, "film's_largest_move_Å": 1.8}, {"top_eV": 2.66, "neighbours_at_the_top_Å": "H 1.52, H 1.75, H 2.08, Si 2.33, N 2.42, Si 2.77", "next_site_eV": 1.84, "neighbours_there_Å": "H 1.63, H 1.84, H 1.93, N 2.12, N 2.17", "guest_moves_Å": 1.1, "film's_largest_move_Å": 2.0, "lesser_sites_passed": 1}, {"top_eV": 3.3, "neighbours_at_the_top_Å": "H 1.56, H 1.91, N 2.18, N 2.21, Si 2.31, Si 2.43", "next_site_eV": 1.07, "neighbours_there_Å": "H 1.52, H 1.57, H 1.79, N 2.17, Si 2.30, Si 2.35, N 2.59", "guest_moves_Å": 1.2, "film's_largest_move_Å": 3.1, "lesser_sites_passed": 2}, {"neighbours_at_the_top_Å": "H 1.56, H 1.88, N 2.18, N 2.31, N 2.51", "next_site_eV": 2.49, "neighbours_there_Å": "H 1.61, H 1.84, N 2.07, N 2.15, N 2.28, Si 2.44, Si 2.62", "guest_moves_Å": 3.6, "film's_largest_move_Å": 3.3, "lesser_sites_passed": 7}, {"top_eV": 3.52, "neighbours_at_the_top_Å": "H 1.57, N 2.06, N 2.25, Si 2.48, Si 2.56, N 2.65", "next_site_eV": 2.82, "neighbours_there_Å": "N 2.17, Si 2.24, Si 2.26, N 2.32, N 2.33, Si 2.50, N 2.53, Si 2.53, Si 2.58", "guest_moves_Å": 2.9, "film's_largest_move_Å": 1.7, "lesser_sites_passed": 3}], "film's_bonds_changed_at_the_end": {"broken": {"Si–Si": 1}, "made": {"Si–Si": 2}}, "lasting_change_in_the_film_eV": 0.0}}}, "doubts": ["Some of these results are doubtful; see the notes after them."], "notes_on_the_results": {"doubts": ["At the highest top in cell 1, the state in r²SCAN+rVV10, HSE06 and DD-PBE0 has a moment of about 2 μB, but the structure was found with 0.", "At the highest top in cell 1, the program questions the state or energy in r²SCAN+rVV10 and HSE06 (uncompensated_moments).", "In the single step over the highest top in cell 1, one of the film's atoms moves 1.8 Å, and the guest only 0.2 Å. That may be what frees the guest, or a lower chain may avoid it.", "In cell 2 the guest leaves the film damaged, so a lower way probably exists, which may be a collective one."]}, "run_times": ["further relaxations at one charge, in r²SCAN at the searches' cutoff, in our DFT code, 2 runs (125 atoms): 89 to 118 s each on one H100.", "a stretch of the search for hops, in r²SCAN at the searches' cutoff, in our DFT code, 7 runs (125 atoms): 333 to 2,031 s each on one H100.", "searches for saddles and their ends with a learned potential, and not DFT, 6 runs (125 atoms): 265 to 630 s each on one shared H100.", "saddles from proposed paths, in r²SCAN at the searches' cutoff, in our DFT code, 3 runs (125 atoms): 102 to 217 s each on one H100.", "bands that could complete a lower chain, in r²SCAN at the searches' cutoff, in our DFT code, 3 runs (125 atoms): 60 to 92 s each on one H100.", "relaxations of the film with the guest taken out, in r²SCAN at the searches' cutoff, in our DFT code, 3 runs (124 atoms): 279 to 419 s each on 4 vCPUs (AMD EPYC 9755).", "single points in r²SCAN, with the search for lower states, in our DFT code, 9 runs (124 to 125 atoms): 132 to 1,751 s each on 8 vCPUs (AMD EPYC 9755, Intel Xeon).", "single points in r²SCAN, then r²SCAN+rVV10, then PBEsol, with the search for lower states, in our DFT code, 6 runs (125 atoms): 210 to 486 s each on 8 vCPUs (AMD EPYC 9755, Intel Xeon).", "single points in HSE06, then DD-PBE0, with the search for lower states, in our DFT code, 6 runs (125 atoms): 26 to 43 s each on one H100."]}